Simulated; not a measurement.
{"formula": "Mg2HfTiN4", "space_group": "P2/m", "property": "Seebeck coefficient against doping and temperature", "of": {"carriers": "holes"}, "method": {"name": "Boltzmann equation at a constant relaxation time, on r²SCAN's bands with spin–orbit coupling", "program": "The DFT code and BoltzTraP2 26.3.1", "known_error": "In our tests on 18 doped crystals with gaps under 1 eV in r²SCAN, it missed 76 measured coefficients by 24 μV/K in the median, and nine in ten by under 100."}, "notes": ["BoltzTraP2 interpolated the bands from 491 k-points that symmetry leaves distinct, and misses further points near the edges by about 2 meV.", "Each mass is that of one parabolic band with as many holes and the same conductivity or Seebeck coefficient. Those are of the holes alone, and count the undoped crystal's own among them.", "The values without an axis are for grains of all orientations side by side. In so low a symmetry the axes are the conductivity's principal ones, which are found anew at each doping and temperature.", "While one sign of carrier conducts, the coefficient depends on how the relaxation time changes with energy, and not on its length. The second set of values has scattering in proportion to the density of states, which in doped crystals missed measurements by more, nearly always falling short, and sometimes had the wrong sign.", "Doping only moves the Fermi level in the static crystal's bands, which is crude at 10²¹ per cm³. Phonon drag and polarons are left out, and whether the crystal can be so doped or so heated isn't calculated."], "caution": "Some of these results are doubtful; see the notes after them.", "structure": {"cell": {"a": 5.363, "b": 3.103, "c": 5.36, "beta": 109.45}, "sites": [["Mg", "1a", 0, 0, 0], ["Mg", "1e", 0.5, 0.5, 0], ["Hf", "1f", 0, 0.5, 0.5], ["Ti", "1g", 0.5, 0, 0.5], ["N", "2m", 0.2532, 0, 0.7356], ["N", "2n", 0.2639, 0.5, 0.2685]], "relaxed_in": "r²SCAN", "starting_structure": "a calculated one from the Alexandria database"}, "values": {"net_doping_per_cm3": [1e+18, 1e+19, 1e+20, 1e+21], "seebeck_coefficient_microvolt_per_K": {"300 K": [474, 284, 137, 70], "600 K": [624, 429, 250, 122], "900 K": [376, 508, 323, 160]}, "seebeck_coefficient_with_scattering_by_density_of_states_microvolt_per_K": {"300 K": [380, 192, 57, 36], "600 K": [503, 308, 133, 58], "900 K": [229, 383, 204, 88]}, "seebeck_coefficient_by_axis_microvolt_per_K": {"best conducting": {"300 K": [462, 272, 124, 64], "600 K": [603, 407, 229, 116], "900 K": [416, 492, 308, 157]}, "second": {"300 K": [481, 291, 136, 67], "600 K": [619, 423, 241, 121], "900 K": [355, 502, 318, 162]}, "third": {"300 K": [506, 319, 194, 82], "600 K": [700, 504, 317, 130], "900 K": [340, 547, 358, 162]}}, "conductivity_over_relaxation_time_1e18_per_ohm_m_s": {"300 K": [0.047, 0.46, 4.1, 29], "600 K": [0.038, 0.37, 3.5, 29], "900 K": [0.051, 0.33, 3.2, 29]}, "conductivity_over_relaxation_time_by_axis_1e18_per_ohm_m_s": {"best conducting": {"300 K": [0.073, 0.71, 5.9, 31], "600 K": [0.051, 0.51, 4.6, 32], "900 K": [0.061, 0.41, 3.9, 32]}, "second": {"300 K": [0.054, 0.53, 5.1, 30], "600 K": [0.044, 0.44, 4.1, 31], "900 K": [0.059, 0.37, 3.6, 31]}, "third": {"300 K": [0.013, 0.13, 1.4, 26], "600 K": [0.018, 0.18, 1.9, 24], "900 K": [0.034, 0.21, 2.1, 23]}}, "undoped_seebeck_coefficient_microvolt_per_K": {"600 K": -144, "900 K": -116}, "undoped_seebeck_coefficient_with_scattering_by_density_of_states_microvolt_per_K": {"600 K": -197, "900 K": -200}, "undoped_seebeck_coefficient_by_axis_microvolt_per_K": {"best conducting": {"600 K": -182, "900 K": -140}, "second": {"600 K": -13, "900 K": -57}, "third": {"600 K": -298, "900 K": -167}}, "undoped_conductivity_over_relaxation_time_1e18_per_ohm_m_s": {"600 K": 0.0011, "900 K": 0.043}, "undoped_conductivity_over_relaxation_time_by_axis_1e18_per_ohm_m_s": {"best conducting": {"600 K": 0.0014, "900 K": 0.051}, "second": {"600 K": 0.0013, "900 K": 0.047}, "third": {"600 K": 0.00074, "900 K": 0.031}}, "undoped_carriers_of_each_sign_per_cm3": {"600 K": 1.3e+16, "900 K": 5.3e+17}, "fermi_level_below_the_valence_band_top_eV": {"300 K": [-0.07, -0.01, 0.08, 0.23], "600 K": [-0.22, -0.1, 0.03, 0.22], "900 K": [-0.39, -0.23, -0.04, 0.19]}, "conductivity_mass_in_electron_masses": {"300 K": [0.6, 0.62, 0.68, 0.96], "600 K": [0.75, 0.75, 0.79, 0.96], "900 K": [0.86, 0.86, 0.88, 0.98]}, "seebeck_mass_in_electron_masses": {"300 K": [0.86, 0.9, 1.2, 2.4], "600 K": [1.4, 1.4, 1.6, 2.3], "900 K": [1.8, 1.8, 1.9, 2.2]}, "highest_power_factor_over_relaxation_time_1e10_W_per_m_K2_s": {"300 K": 15, "600 K": 44, "900 K": 74}, "doping_at_that_power_factor_per_cm3": {"300 K": 1e+21, "600 K": 1e+21, "900 K": 1e+21}, "seebeck_coefficient_at_that_power_factor_microvolt_per_K": {"300 K": 70, "600 K": 122, "900 K": 160}, "with_a_coefficient_of_at_least_100_microvolt_per_K": {"highest_power_factor_over_relaxation_time_1e10_W_per_m_K2_s": {"300 K": 9.4}, "doping_at_that_power_factor_per_cm3": {"300 K": 3e+20}, "seebeck_coefficient_at_that_power_factor_microvolt_per_K": {"300 K": 101}}, "gap_of_these_bands_eV": 0.88}, "ground_state": {"method": "r²SCAN", "program": "dft", "energy_above_hull_meV_per_atom": 30, "magnetic_order": "none"}, "notes_on_the_results": {"notes": ["The undoped crystal's own electrons and holes change the coefficient by 10 μV/K or more up to 10¹⁸ per cm³ at 900 K, and the second set's often at heavier doping and lower temperature too. Those values hang on the gap, and on giving electrons and holes the same relaxation time. r²SCAN usually makes a gap too narrow. HSE06 gives these bands a gap of 1.54 eV.", "The bands have a gap of 0.88 eV, against a gap of 0.90 eV without spin–orbit coupling.", "Within 0.3 eV of their top, the valence bands have maxima at Γ (one valley), at Γ (one valley, 0.06 eV lower) and at Γ (one valley, 0.23 eV lower).", "The undoped values hang on the gap, and the coefficient above all on the assumption that electrons and holes have the same relaxation time. At 600 K they hold only for a perfect crystal, since a real one's defects can outnumber so few carriers. At 300 K the gap is too wide for the sums to give them.", "The highest power factor is sought among the dopings of 10¹⁷ to 10²¹ per cm³ that give the coefficient the carriers' own sign, and leave the Fermi level within 0.5 eV of the gap. At 300, 600 and 900 K it is still rising at one of those limits. At 300 K its coefficient is under 100 μV/K in size, so the carriers' own conduction of heat would leave a poor thermoelectric.", "The remaining notes are on the crystal's structure and ground state.", "At its size, the gap in r²SCAN is typically 20 to 40% too narrow, by our tests, and can be under half the real one."]}, "run_times": {"this_property": ["r²SCAN+SOC single point with band energies, 3 runs (8 atoms, 240 k-points): from 10 s (bands at 126 k-points) to 20 s (bands at 235 k-points) on 16 vCPUs, summing to 49 s.", "BoltzTraP2, band interpolation and Boltzmann transport (8 atoms, 6 bands, 491 irreducible k-points): 7 s on 4 vCPUs (Intel Xeon).", "BoltzTraP2, band interpolation and search for valleys (8 atoms, 6 bands, 491 irreducible k-points): 5 s on 4 vCPUs (Intel Xeon).", "Together these used 14 vCPU-minutes."]}}